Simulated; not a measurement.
{"formula": "Pt2CuAu", "space_group": "C2/m", "property": "Mössbauer parameters", "of": {"nucleus": "197Au"}, "method": {"name": "r²SCAN", "program": "dft", "known_error": "Those of linear gold(I) were 11 to 38% too small, and those of square-planar gold(III) up to 1.9 mm/s off, most of all where the measured one is near zero."}, "notes": ["Spin–orbit coupling is left out, which can move the gradients at and beside Pt and Au. In our tests it moved some heavy elements' by next to nothing, and Bi's in Bi₂Se₃ by over half.", "Where the asymmetry is near 1, the signs and Vzz's axis say little."], "values": {"sites": {"Au": {"isomer_shift_mm_per_s": null, "quadrupole_splitting_mm_per_s": -0.98, "Vzz_1e21_V_per_m2": -8.14, "asymmetry": 0.93, "Vzz_axis": "along a"}}}, "structure": {"cell": {"a": 9.319, "b": 2.774, "c": 4.737, "beta": 102.1}, "sites": [["Pt", "4i", 0.2577, 0, 0.759], ["Cu", "2a", 0, 0, 0], ["Au", "2d", 0, 0.5, 0.5]], "relaxed_in": "r²SCAN", "starting_structure": "a calculated one from the Alexandria database"}, "ground_state": {"method": "r²SCAN", "program": "dft", "energy_above_hull_meV_per_atom": 30, "magnetic_order": "none"}, "notes_on_the_results": {"notes": ["The parameters are for atoms at rest. Velocities are for the γ ray of 77.3 keV. The splitting has the sign of eQVzz, for the ground level's tabulated quadrupole moment Q of +547 mb (Stone, IAEA, INDC(NDS)-0833, 2021).", "At Au the isomer shift comes out as +0.02 mm/s.", "By Löwdin's projections in the DFT code, Au's d orbitals hold 9.73 electrons, and dxy + dx²−y² − (dxz + dyz)/2 − dz² is +0.03, with z along the axis of Vzz. These counts move charge from anions to cations, so they compare only between sites with like neighbours, and to about 0.03 electron. A positive imbalance makes Vzz more positive, but uneven p orbitals, which aren't counted, often outweigh it.", "The isomer shift is against a source in Pt, from the density at the nucleus by a straight line that is fitted to the measured shifts of 12 sites. It misses those by nearly a fifth of their range, so the shift isn't given as a value."]}, "run_times": {"this_property": ["r²SCAN single point with electric field gradients (4 atoms, 18,432 k-points): 97 s on 16 vCPUs (Intel Xeon).", "r²SCAN single point with electric field gradients on a coarser k-mesh as a check (4 atoms, 7,290 k-points): 2.8 min on 4 vCPUs (Intel Xeon).", "r²SCAN single point (4 atoms, 3,456 k-points): 35 s on 16 vCPUs (Intel Xeon).", "Together these used 46 vCPU-minutes."]}}